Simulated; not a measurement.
{"step": "SiH2Cl* → SiHCl* + H*", "face": "HfSi(210)", "about": "Part of a network of reactions for the thermal atomic layer deposition of HfSi on itself. The slab was cut from the crystal at rev-vdW-DF2's lattice (a = 6.878, b = 3.778, c = 5.234 Å), and is 6.0 Å thick, with its lowest 42% of atoms held and Si outermost. In rev-vdW-DF2 it had the lowest surface energy of 39 endings of 9 low-index faces that aren't polar, each in its smallest cell, at chemical potentials midway between those of the film's equilibria with its two neighbouring solids. In rev-vdW-DF2's tests of this slab with Cl, CO and an adatom, a finer k-mesh than the energies' moved an energy of adsorption by up to 0.004 eV (0.2%), a wider cell (where the site was the same) by 0.009 eV (0.5%), and more held layers by 0.07 eV (4.1%), where the percentages are of those energies' mean size.", "method": "Plane-wave PAW DFT in our DFT code. rev-vdW-DF2 made the structures and vibrations, from starts that learned potentials proposed, and r²SCAN+rVV10, optB88-vdW and RPBE are single points on those structures. optB88-vdW is close kin to rev-vdW-DF2, so their agreement shows little, and RPBE has no dispersion, so it binds large fragments too weakly. A star marks what is adsorbed. Each fragment is alone in its cell on a clean face, where a film that grows is crowded and rough. Energies are electronic, with no zero-point energy unless they say so. The slab is Hf24Si24, with its lowest 20 atoms held, in a cell of 1.07 nm² by 22.5 Å, with a dipole correction. Its k-mesh is 2×2 shifted for structures and 3×3 for energies, which are extrapolated from a Gaussian smearing of 0.2 eV. Each energy had a search for lower electronic states. rev-vdW-DF2's also tested for a magnet, and the other methods have spin only where it found one. Wavenumbers are with the slab held still, so by the reduced mass the stretch of a bond to one of its atoms is too low, by up to about half where that atom is much the lighter. Reactants and products are each at their lowest found, and apart, from runs that aren't among those timed here. Atoms count as bonded within 1.22 times the sum of their covalent radii plus 0.1 Å, and hollows of different stacking aren't told apart.", "search": "The learned potential PET-MAD began 18 scans and 40 guesses with the bonds half made, and refined the lowest, which it also tried at 24 other places. Another learned potential climbed from 32 copies of the lowest tops. DFT tried 1 of the lowest paths, and a lower one may exist. Moves between sites and conformers are taken to be faster than the step. One calculator jumped between all these structures, which is the likely cause of any warning on its trajectory's energy.", "known_errors": ["Against 15 barriers of small molecules on Ru, Rh, Ir and NiAl, derived from measurements (three are those of functionals that match molecular beams, one of them RPBE), the mean absolute error was 0.41 eV (46% of the mean size) in rev-vdW-DF2, 0.50 (55%) in r²SCAN+rVV10, 0.35 (39%) in optB88-vdW and 0.16 (18%) in RPBE. On average rev-vdW-DF2 put the 7 from the gas 0.56 eV (77%) too low, the 5 splittings on the surface 0.29 eV (31%) too low and the 3 recombinations 0.28 eV (22%) too high. In rev-vdW-DF2, 29 differences between them of over 0.2 eV (0.87 on average) were 58% off, and 86% had the right sign. So rev-vdW-DF2 missed our pass mark (0.2 eV and 25%, with differences under 50% off and 85% right in sign). RPBE met it. Trends between faces are barely tested. No measured case had a halogen, a precursor or a large ligand, or was on Mo or a silicide.", "A random 162 steps were searched again on PET-MAD alone, about three times as hard and from another seed. In rev-vdW-DF2 its top was over 0.1 eV lower (about 14% of a typical barrier) in 24, and that much higher in 11. Only 10 of the lower ones were converged saddles that lead to the products, and those were at most 0.5 eV lower.", "As a test of the program alone, VASP made r²SCAN+rVV10 single points on the same structures for 1099 steps of smaller fragments without spin. Its barriers differed from our DFT code's by a mean 0.004 eV (0.6% of their mean size), and by at most 0.03."], "outcome": "The top is a saddle that was converged on DFT's forces, with a negative curvature along its mode. DFT relaxations from its two sides gave the structures before and after it. Those could stop at 0.05 eV/Å, so either may be a shelf and no true minimum.", "top_above_the_reactants_eV": {"rev-vdW-DF2": 0.31, "r²SCAN+rVV10": 0.3, "optB88-vdW": 0.37, "RPBE": 0.32, "range": "0.07 eV, 22% of their mean size (0.07 eV without RPBE)"}, "reaction_energy_eV": {"rev-vdW-DF2": 0.04, "r²SCAN+rVV10": 0.04, "optB88-vdW": 0.07, "RPBE": 0.07, "range": "0.03 eV, of values near zero (0.03 eV without RPBE)", "signs": "agree"}, "rates": {"about": "By transition-state theory, at kT/h over the highest in free energy of the top and the two sides, with no tunnelling, diffusion or count of equivalent paths. Where two fragments meet, a constant is per site, and is to be multiplied by both coverages. The adsorbate's atoms vibrate harmonically on a rigid slab, with imaginary modes and those under 50 cm⁻¹ raised to that, which understates the entropy of what is loosely bound.", "°C": [200, 300, 400], "forward": {"rev-vdW-DF2_zero_point_change_to_the_top_eV": -0.07, "rev-vdW-DF2_prefactor_over_the_top_at_300_°C_per_s": "7.4e+12", "log10_rate_constant_per_s": {"rev-vdW-DF2": [10.3, 10.8, 11.1], "r²SCAN+rVV10": [10.4, 10.9, 11.2], "optB88-vdW": [9.6, 10.2, 10.7], "RPBE": [10.2, 10.7, 11.1], "range": [0.8, 0.7, 0.5], "range_without_RPBE": [0.8, 0.7, 0.5]}}, "backward": {"rev-vdW-DF2_zero_point_change_to_the_top_eV": -0.04, "rev-vdW-DF2_prefactor_over_the_top_at_300_°C_per_s": "7.1e+12", "log10_rate_constant_per_s": {"rev-vdW-DF2": [10.3, 10.8, 11.1], "r²SCAN+rVV10": [10.4, 10.9, 11.2], "optB88-vdW": [10.0, 10.5, 10.9], "RPBE": [10.6, 11.0, 11.3], "range": [0.6, 0.5, 0.4], "range_without_RPBE": [0.4, 0.4, 0.3]}}}, "in_rev-vdW-DF2": {"apart": {"SiH2Cl*": "Si to 2 Hf; H to 1 Hf; Cl to 1 Hf", "H*": "H to 2 Hf", "SiHCl*": "Si to 2 Hf and 1 Si; Cl to 1 Hf"}, "along_the_path": {"before": {"eV_against_the_top_on_the_structures_mesh": -0.2, "parting_Si1–H2_Å": 1.59, "bonded": "Si to 2 Hf and 1 Si; H to 1 Hf; Cl to 1 Hf"}, "top": {"eV_against_the_top_on_the_structures_mesh": 0.0, "parting_Si1–H2_Å": 2.02, "bonded": "Si to 2 Hf and 1 Si; H to 1 Hf; Cl to 1 Hf"}, "after": {"eV_against_the_top_on_the_structures_mesh": -0.3, "parting_Si1–H2_Å": 2.84, "bonded": "Si to 2 Hf and 1 Si; H to 2 Hf; Cl to 1 Hf"}}, "at_the_top": {"bonds_to_the_slab_Å": {"Si1–Si(s)": [2.41], "Si1–Hf(s)": [2.57, 3.1], "H2–Hf(s)": [1.97], "Cl4–Hf(s)": [2.63]}, "own_bonds_Å": {"Si1–H3": 1.5, "Si1–Cl4": 2.25}, "bader_charge_e": -0.72, "bader_charges_e": {"Si1": 0.99, "H2": -0.38, "H3": -0.61, "Cl4": -0.72}, "work_function_eV": {"clean": 4.4, "with_it": 4.35}, "d_band_centre_of_the_bonded_atoms_when_clean_eV": 1.42, "largest_move_of_a_slab_atom_Å": 0.19, "wavenumbers_cm-1": "765i 81 93 174 227 288 336 483 537 701 1346 2112", "structure_Å": "Si1 0.00 0.00 1.46; H2 -1.46 1.26 0.88; H3 0.60 0.35 2.79; Cl4 -1.35 -1.64 2.23; Hf(s) -0.52 1.02 -0.84; Hf(s) -1.12 -2.29 -0.31; Si(s) 1.44 -1.28 0.01"}}, "run_times": ["a search for a fragment's poses with the learned potential PET-MAD (52 atoms): 151 s on 16 vCPUs (Intel Xeon).", "a search for a step's saddles with the learned potential PET-MAD (52 atoms): 618 s on 16 vCPUs (Intel Xeon).", "rev-vdW-DF2 search for a saddle and its ends in our DFT code, with the learned potential PET-MAD choosing the steps (52 atoms): 448 s on 16 vCPUs (Intel Xeon).", "rev-vdW-DF2 relaxation of a slab in our DFT code (48 atoms): 69 s on 16 vCPUs (Intel Xeon).", "rev-vdW-DF2 single point on a slab in our DFT code, with a search for lower electronic states, 3 runs (48 to 52 atoms): 25 to 490 s each on 16 vCPUs (AMD EPYC, Intel Xeon).", "r²SCAN+rVV10 single point on a slab in our DFT code, with a search for lower electronic states, 2 runs (48 to 52 atoms): 90 to 145 s each on 16 vCPUs (AMD EPYC, Intel Xeon).", "optB88-vdW single point on a slab in our DFT code, with a search for lower electronic states, 2 runs (48 to 52 atoms): 35 to 50 s each on 16 vCPUs (AMD EPYC).", "RPBE single point on a slab in our DFT code, with a search for lower electronic states, 2 runs (48 to 52 atoms): 24 to 59 s each on 16 vCPUs (AMD EPYC, Intel Xeon).", "searches for saddles and their ends with a learned potential, and not DFT (52 atoms): 12 s on one shared H100.", "rev-vdW-DF2 force constants of an adsorbate by finite differences in our DFT code (52 atoms): 275 s on 16 vCPUs (AMD EPYC)."]}